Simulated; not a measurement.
{"formula": "HgGeTe", "space_group": "P3m1", "property": "surface energy and work function", "of": {"face": "(0 1 -1 1)", "terminations": ["HgGe, with Te at 0.20 Å beneath it as cut", "Te, with HgGe at 0.20 Å beneath it as cut"]}, "method": {"name": "r²SCAN+rVV10 on a slab", "program": "dft", "known_error": "In our r²SCAN tests, work functions were 0.2 eV too low on average and up to 0.7 (37 faces of 16 crystals), and five elements' mean surface energies within 21% of measurement; compounds' are untested."}, "notes": ["The surface stress is rough: in our test on one face of a metal, it went from 0.8 to 1.9 N/m with the mesh and the thickness.", "The cut breaks 3.7 Ge–Te (2.82 Å), 3.7 Hg–Ge (2.95 Å) and 3.7 Hg–Te (3.28 Å) bonds per nm², for the two new faces together.", "The slab's two sides differ, so its energy and stress are their means, and any pair of numbers is in the order of the terminations.", "The slab is bare and stoichiometric. A learned potential (PET-OMat) chose its cut and starting positions, from which r²SCAN+rVV10 relaxed it, with its middle held. A reconstruction may have been missed, and no other thickness was tried.", "The values leave out spin–orbit coupling."], "caution": "Some of these results are doubtful; see the notes after them.", "values": {"mean_surface_energy_J_per_m2": 0.37, "work_function_eV": [4.32, 4.39], "mean_tensile_surface_stress_averaged_over_directions_N_per_m": -0.2, "outer_atoms_move_out_from_slab_middle_A": [{"Hg": 0.68, "Ge": -0.6}, {"Te": -0.12}]}, "structure": {"cell": {"a": 4.114, "c": 5.531}, "sites": [["Hg", "1a", 0, 0, 0], ["Ge", "1b", "1/3", "2/3", 0.316], ["Te", "1c", "2/3", "1/3", 0.5908]], "relaxed_in": "r²SCAN+rVV10", "starting_structure": "a calculated one from the Alexandria database", "slab": {"atoms": 15, "thickness_A": 15.0, "surface_cell": {"a": 4.11, "b": 6.89, "gamma": 107.4}}}, "ground_state": {"method": "r²SCAN+rVV10", "program": "dft", "energy_above_hull_meV_per_atom": 131, "magnetic_order": "none"}, "notes_on_the_results": {"notes": ["The atoms of so soft a crystal can stay where the learned potential left them, with forces under the limit, so the outer atoms' moves are unsure."]}, "run_times": {"this_property": ["The learned potential PET-OMat, first guess at the structure, which DFT may not use (3 atoms): 7 s on 4 vCPUs (Intel Xeon).", "The learned potential PET-OMat, screening and relaxations of candidate slabs, 3 runs (at most 112 atoms): from 31 s (1 face) to 2.2 min (13 faces) on 16 vCPUs, summing to 3.2 min.", "r²SCAN+rVV10 relaxation in a fixed cell (9 atoms, 81 k-points, cell with vacuum, 6 steps): 20 s on 4 vCPUs (AMD EPYC).", "r²SCAN+rVV10 relaxation in a fixed cell (18 atoms, 54 k-points, cell with vacuum, 7 steps): 57 s on 16 vCPUs (AMD EPYC).", "r²SCAN+rVV10 single point, 4 runs: from 18 s (3 atoms, 2,352 k-points) to 2.2 min (18 atoms, 112 k-points, cell with vacuum) on 4 vCPUs, summing to 4.3 min.", "r²SCAN+rVV10 single point (6 atoms, 1,344 k-points): 20 s on 16 vCPUs (AMD EPYC).", "r²SCAN+rVV10 relaxation in a fixed cell, 2 runs (cell with vacuum, 7 steps): 35 s (12 atoms, 63 k-points) and 2.1 min (24 atoms, 35 k-points) on 16 vCPUs (Intel Xeon).", "r²SCAN+rVV10 relaxation in a fixed cell (15 atoms, 81 k-points, cell with vacuum, 8 steps): 5 s on one H100 GPU.", "r²SCAN+rVV10 single point, 3 runs: from 18 s (6 atoms, 1,330 k-points) to 61 s (24 atoms, 70 k-points, cell with vacuum) on 16 vCPUs, summing to 1.7 min.", "r²SCAN+rVV10 single point, 2 runs: 2.8 min (3 atoms, 2,660 k-points) and 3.3 min (15 atoms, 112 k-points, cell with vacuum) on 4 vCPUs (Intel Xeon).", "Together these used 3.1 vCPU-hours and 5 s of an H100.", "These runs were for 5 cuts of its faces together."]}}